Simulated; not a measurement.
{"formula": "Pd6Al2P", "space_group": "P-62m", "property": "relaxed structure and formation energy", "method": {"name": "r²SCAN", "program": "dft", "known_error": "On alloys and other crystals with few anions or none in our tests, it missed measured formation enthalpies by 0.05 eV per atom and volumes by 1.5% on average. Its competing phases and elements may have used any of our builds. Put on one zero, their energies agreed within 0.13 meV per atom in nine of ten, but about one magnetic run in fifty ended in another state."}, "notes": ["A learned potential took the relaxation's first steps, and DFT finished it. No distortion of lower symmetry was looked for, except any that an order of spins or orbitals brings, so the crystal may be unstable against one.", "The hull is built from a list of measured and predicted phases of these elements, in the same method. Most of those were relaxed by a learned potential and then loosely by DFT, which in a few left the potential's cell as it was.", "In our tests the cohesive energies of 22 transition metals missed by 0.4 eV per atom on average, and a compound carries its elements' errors in proportion.", "The states at the Fermi level are averaged over about 0.1 eV.", "A label such as Pd1 counts that element's sites, in the structure's order.", "The formation energy is relative to fcc Pd (ferromagnetic in r²SCAN, unlike the real metal; the moments lower that metal by about 10 meV per Pd atom), fcc Al and black P (measured enthalpies usually start from red P or else from white P, which lies higher).", "Our list of phases has no other structure of this formula, so none was compared."], "values": {"formation_energy_eV_per_atom": -0.729, "energy_above_hull_meV_per_atom": 6, "cohesive_energy_eV_per_atom": 4.64, "band_gap_eV": 0.0, "states_at_fermi_level_per_eV_per_atom": 0.32, "unenhanced_sommerfeld_coefficient_mJ_per_K2_per_mol_of_atoms": 0.75, "density_g_per_cm3": 9.27, "volume_Å3_per_atom": 14.4, "magnetic_order": "none", "dimensions_of_bonding": 3, "is_polar": false, "nearest_neighbours_Å": {"Pd–P": 2.39, "Pd–Al": 2.54}, "neighbours": {"Pd1": "2 P at 2.39 Å, 2 Al at 2.54 Å and 8 Pd (2 at 2.85, 4 at 2.88 and 2 at 2.98 Å)", "Pd2": "4 Al at 2.64 Å, 1 P at 2.68 Å and 6 Pd (2 at 2.85 and 4 at 2.88 Å)", "Al": "9 Pd (3 at 2.54 and 6 at 2.64 Å)", "P": "9 Pd (6 at 2.39 and 3 at 2.68 Å) [PPd₉ tricapped trigonal prism]"}, "shortest_distances_of_other_pairs_Å": {"Al–Al": 3.31}, "lowest_mixture_of_other_formulas": [{"formula": "Pd2Al", "space_group": "Pnma", "share_of_atoms": 0.467, "formation_energy_eV_per_atom": -0.828, "structure_is_from": "the Materials Project"}, {"formula": "Pd5AlP", "space_group": "P4/mmm", "share_of_atoms": 0.467, "formation_energy_eV_per_atom": -0.677, "structure_is_by_analogy": true}, {"formula": "PdP2", "space_group": "C2/c", "share_of_atoms": 0.067, "formation_energy_eV_per_atom": -0.497, "structure_is_from": "the Materials Project"}], "energy_above_that_mixture_meV_per_atom": 6}, "structure": {"cell": {"a": 6.72, "c": 3.313}, "sites": [["Pd", "3f", 0.2556, 0, 0], ["Pd", "3g", 0.601, 0, 0.5], ["Al", "2c", "1/3", "2/3", 0], ["P", "1b", 0, 0, 0.5]], "relaxed_in": "r²SCAN", "before_relaxation": {"source": "a guess, made by putting other elements into another crystal's structure, and relaxing or resizing it with learned potentials", "space_group": "P-62m", "cell": {"a": 6.776, "c": 3.245}, "sites": [["Pd", "3f", 0.2557, 0, 0], ["Pd", "3g", 0.6, 0, 0.5], ["Al", "2c", "1/3", "2/3", 0], ["P", "1b", 0, 0, 0.5]]}}, "notes_on_the_results": {"notes": ["The relaxed crystal is itself among the listed phases, one built by analogy with a form of Ni₆Ge₂P.", "No lower state came from starting with parallel spins."]}, "run_times": {"relaxation_and_ground_state": ["The learned potential PET-MAD, first guess at the structure, which DFT may not use (9 atoms): 8 s on 4 vCPUs (AMD EPYC).", "r²SCAN single point, 5 runs (9 atoms): from 9 s (112 k-points, spin-polarised) to 24 s (960 k-points) on 4 vCPUs (AMD EPYC), summing to 72 s.", "r²SCAN relaxation (9 atoms, 432 k-points, 5 steps): 22 s on 4 vCPUs (AMD EPYC).", "r²SCAN single point with band energies (9 atoms, 432 k-points, bands at 162 k-points): 30 s on 4 vCPUs (AMD EPYC).", "Together these used 8.8 vCPU-minutes."]}}